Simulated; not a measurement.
{"what": "Modifying a surface, as before an etch: 2 N replaced by 3 O, on bare β-Si₃N₄(10-10)", "coverage": "4 exchanges in the cell, which is 3.0 per nm², or 2/3 for each (1×1) cell of the unreconstructed face", "series": "The coverage changes, through 1, 2, 3, 4, 6 and 8 in the cell.", "method": "Plane-wave PAW DFT in our DFT code, with a smooth cutoff centred on 570 eV, a Γ-centred 2×2 mesh, a dipole correction, and Gaussian smearing of 0.02 eV, extrapolated to zero. Slabs and gases were relaxed in r²SCAN+rVV10. RPBE, rev-vdW-DF2 and HSE06 are single points on the r²SCAN+rVV10 structures and lattice, and of those only rev-vdW-DF2 has dispersion. The cell keeps the untreated lattice, so a modified layer can be strained. Energies have no zero-point, thermal or spin–orbit terms, and none is a barrier. Each slab's energy had a search for lower electronic states, spin-polarised ones included (a lighter one in HSE06). Each gas is the lowest of a few shapes, in each functional's own lowest spin, which needn't be the measured ground state.", "starting_surface": "H₁₂N₄₈Si₃₆, over 132.4 Å². The slab was cut from the bulk crystal, with six planes of Si. Its lowest layers are held at the bulk's places, and their cut bonds are capped with H. Its top was annealed with the learned potential PET-MAD-S 1.6, and r²SCAN+rVV10 then chose among several forms. This is the cleaved face, on which half of the threefold Si atoms have sunk towards a fourth N. It has states in the gap.", "search": "Basin hopping with short anneals, on the learned potentials PET-MAD-XS and PET-MAD-S (1.6), which have no spin, tried 14,055 structures, with the added atoms on the surface, in its bonds and beneath it. From the lowest, 200 more were tried on another learned potential. The surface's own atoms could move, but none was added or lost beyond the exchange, which fixes only the net composition. A structure didn't count if a molecule had come off, if two like added atoms had bonded, if one lay among the held atoms, or if it stood over 6 Å above the starting top. DFT calculated 16 of them and relaxed 4, with PET-MAD-S choosing the optimiser's steps. The lowest in this cell needn't be the real surface's form, nor one that it can reach.", "known_errors": "This surface's values haven't been checked against measurements. On elemental metals, r²SCAN+rVV10 overbound 14 measured adatoms by a mean 12% of their bonds (0.41 eV), and RPBE erred by 5%. Against nine measured enthalpies of reactions among main-group gases, the bare electronic energies were off by a mean 2% (0.16 eV) in r²SCAN+rVV10, 8% in RPBE, 5% in rev-vdW-DF2 and 2% in HSE06. Against four of tungsten's fluorides, which also lack spin–orbit coupling, r²SCAN+rVV10 overbound by a mean 7% (0.9 eV). Removal energies haven't been checked against measurements, and aren't etch rates. They can jump by several eV between coverages, with how well the hole heals. Of about 1,600 whose remaining atoms another calculation also reached, a fifth were over 10% lower with the rest in its lowest known form. RPBE's removal energies can be far below the others'. In one test each on Si, TiN and HfO₂, relaxing the slabs in RPBE at its own volume raised them by 1, 5 and 19% (up to 0.65 eV), which closed under a fifth of that difference. A second search, twice as hard and from another seed, ended over 0.05 eV a cell above or below the first in 3 of 78 plain overlayers, and in 33 of 76 rebuilt layers. Those 33 differed by a median 3% of the mean reaction energy (0.04 eV), and four by over 10%. On the same structures and one k-point, VASP differed from our DFT code by a mean 0.7% in both 173 reaction energies (0.01 eV) and 100 removal energies (0.03 eV). Lower structures can still have been missed. A rebuilt layer's shift of levels depends on the structure that its search ended in, which all the methods share. In 76 such layers a second search moved it by a mean 22% (0.24 eV) in r²SCAN+rVV10, and by up to 2 eV, with a change of sign. It moved 78 plain overlayers' shifts by a mean 4%, and seven of those by 0.05 to 0.5 eV.", "lowest_structure_in_r²SCAN+rVV10": "Back bonds broken in the cell, besides those of the atoms that were exchanged: 3. Added atoms that lie beneath a neighbour: 2. Atoms other than H, N, O, S and halogens that lie over 1.2 Å from the starting places that they best match: 1 Si (up to 1.7 Å).", "reaction_energies_eV (negative is downhill)": [{"reaction": "2 N(surface) + 3 H₂O(g) → 3 O(surface) + 2 NH₃(g)", "mean_from_the_starting_surface": {"r²SCAN+rVV10": -6.39, "RPBE": -5.75, "rev-vdW-DF2": -6.0, "HSE06": -6.12}, "methods_on_its_sign": "they agree", "mean_from_3_to_4_in_the_cell": {"r²SCAN+rVV10": -4.04, "RPBE": -3.33, "rev-vdW-DF2": -3.64, "HSE06": -3.68}}, {"reaction": "2 N(surface) + 3/2 O₂(g) → 3 O(surface) + N₂(g)", "mean_from_the_starting_surface": {"r²SCAN+rVV10": -11.86, "RPBE": -11.22, "rev-vdW-DF2": -11.59, "HSE06": -11.75}, "methods_on_its_sign": "they agree"}], "the_modified_layer": {"about": "All in r²SCAN+rVV10, as means over each group. For the surface's own atoms, two numbers are the values before and after the modification. Bonds are judged by distance. A back bond joins two of the starting surface's atoms, other than H and terminal groups, and counts as broken once it's 25% longer or another atom has gone into it. ICOHP (more negative for a stronger covalent bond, and not a bond energy) and the bond order ICOBI come from our DFT code's own, still provisional projection, and compare only between bonds of the same elements. Bader's charges are left out where their basins are in doubt. Löwdin's depend on the projection, and show only trends.", "added_atoms": [{"atoms": "10 O, bonded to 2 Si", "height_over_those_Å": 0.83, "Bader_charge_e": -1.66, "Löwdin_charge_e": -0.8, "O–Si": {"length_Å": 1.668, "range_Å": [1.63, 1.75], "ICOHP_eV": -8.39, "ICOBI": 0.74}}, {"atoms": "2 O, bonded to 2 Si, with at least one of those over 0.6 Å above it", "height_over_those_Å": -0.11, "Bader_charge_e": -1.69, "Löwdin_charge_e": -0.82, "O–Si": {"length_Å": 1.624, "ICOHP_eV": -8.78, "ICOBI": 0.73}}], "lowest_and_highest_added_atom_over_the_starting_top_Å": [-0.7, 1.8], "mean_distance_to_the_nearest_like_added_atom_Å": {"O": 2.8}, "the_surface's_atoms": [{"atoms": "13 Si, bonded to 1 O of the added atoms", "rise_Å": 0.15, "Bader_charge_e": [3.17, 3.22], "change_of_Löwdin_charge_e": 0.09, "back_bonds_an_atom": {"before": 3.8, "kept": 3.0, "broken": 0.1, "lost_in_the_exchange": 0.8}, "kept_back_bonds": {"to": "N", "length_Å": [1.755, 1.75], "ICOHP_eV": [-7.66, -8.03], "ICOBI": [0.744, 0.797]}}, {"atoms": "4 Si, bonded to 2 O of the added atoms", "rise_Å": 0.5, "Bader_charge_e": [3.13, 3.25], "change_of_Löwdin_charge_e": 0.19, "back_bonds_an_atom": {"before": 4.0, "kept": 2.0, "broken": 0.5, "lost_in_the_exchange": 1.5}, "kept_back_bonds": {"to": "N", "length_Å": [1.747, 1.754], "ICOHP_eV": [-8.0, -7.92], "ICOBI": [0.804, 0.784]}}, {"atoms": "1 Si, bonded to 3 O of the added atoms", "rise_Å": 0.84, "Bader_charge_e": [3.12, 3.29], "change_of_Löwdin_charge_e": 0.2, "back_bonds_an_atom": {"before": 3.0, "kept": 1.0, "lost_in_the_exchange": 2.0}, "kept_back_bonds": {"to": "N", "length_Å": [1.63, 1.742], "ICOHP_eV": [-10.0, -7.96], "ICOBI": [1.103, 0.782]}}], "broken_back_bonds_in_the_cell": 3}, "levels_eV": {"about": "The edges are the highest filled and lowest empty levels on the mesh, from the vacuum over the top face. The whole slab's are often states of its untreated back, so the upper half's take only levels with a third or more of their weight above about the starting slab's middle, and can jump by 1 eV or more as a level crosses that share. They are a thin slab's, which may be surface states, and aren't the bulk's ionisation energy or electron affinity.", "edges": {"r²SCAN+rVV10": {"before": {"whole_slab": [-5.14, -3.24], "upper_half": [-5.14, -3.24]}, "after": {"whole_slab": [-6.76, -3.08], "upper_half": [-6.99, -3.08]}}, "HSE06": {"before": {"whole_slab": [-5.7, -2.94], "upper_half": [-5.7, -2.94]}, "after": {"whole_slab": [-7.43, -2.84], "upper_half": [-7.67, -2.84]}}}, "rise_of_the_vacuum_level_over_the_held_atoms'_potential": {"r²SCAN+rVV10": -0.26, "RPBE": -0.21, "rev-vdW-DF2": -0.22, "HSE06": -0.26}}, "other_structures": {"others_that_r²SCAN+rVV10_relaxed_to_within_0.01_to_0.2_eV_a_cell": 1}, "structure": {"about": "Relaxed in r²SCAN+rVV10, in Cartesian Å, and without its 36 deepest atoms.", "cell": [[11.558, 0.0, 0.0], [-1.572, 11.451, 0.0], [0.0, 0.0, 26.0]], "added": ["O 6.11 4.13 10.18", "O 8.50 2.44 10.04", "O 2.16 8.04 9.95", "O 10.92 0.66 9.81", "O 4.04 1.35 8.26", "O 6.87 8.97 8.24", "O 9.98 2.88 8.24", "O -0.31 5.18 8.23", "O 1.90 3.26 8.20", "O 4.67 10.88 8.18", "O 9.07 7.08 8.17", "O 0.28 1.01 7.68"], "others": ["Si 7.32 3.36 9.30", "Si 9.65 1.55 9.15", "Si 5.67 5.17 8.88", "Si 3.23 7.35 8.78", "Si 1.35 9.01 8.76", "Si -1.17 11.23 8.71", "N 4.99 6.86 8.60", "N 0.62 10.69 8.53", "N 7.33 4.92 8.35", "N 8.82 0.30 8.26", "N 9.47 9.84 8.25", "N 6.62 2.17 8.25", "N 2.31 5.99 8.23", "N 0.11 7.92 8.23", "N 4.50 4.11 8.15", "N 2.82 8.76 7.86", "Si 7.84 10.19 7.72", "Si 0.69 6.36 7.71", "Si 7.23 0.65 7.71", "Si 10.07 8.29 7.70", "Si 2.90 4.47 7.68", "Si 5.03 2.53 7.68", "Si 5.97 7.89 7.40", "Si 3.18 0.29 7.37", "Si 8.20 5.97 7.32", "Si 10.48 4.09 7.28", "Si 3.84 9.88 7.18", "Si 1.14 2.27 7.14", "N 7.03 6.90 6.41", "N 9.30 5.00 6.38", "N 4.98 8.87 6.35", "N 2.71 10.88 6.35", "N 2.28 1.32 6.31", "N 0.05 3.26 6.29", "N 7.86 10.14 5.97", "N 0.68 6.33 5.96", "N 7.24 0.59 5.96", "N 10.05 8.24 5.95", "N 5.07 2.51 5.95", "N 2.87 4.42 5.94", "Si 6.14 1.52 5.00", "Si 6.75 11.06 5.00", "Si 3.95 3.42 5.00", "Si 8.94 9.15 5.00", "Si -0.43 7.24 5.00", "Si 1.76 5.33 5.00", "Si 2.61 10.73 4.63", "Si 4.80 8.82 4.63", "Si 2.00 1.19 4.63", "Si 6.99 6.91 4.63", "Si 9.18 5.00 4.63", "Si -0.19 3.10 4.63"]}, "run_times": ["r²SCAN+rVV10 relaxation of the starting surface in our DFT code, with other functionals' single points (96 atoms): 328 s on 16 vCPUs (AMD EPYC).", "r²SCAN+rVV10 relaxations of a gas in our DFT code, with other functionals' single points, 4 runs (2 to 4 atoms): 56 to 800 s each on 8 vCPUs (AMD EPYC).", "relaxations with the treatment undone, on the learned potential PET-MAD-S (1.6): 167 s on 16 vCPUs (Intel Xeon).", "HSE06 single points in our DFT code, from r²SCAN+rVV10's states, 2 runs (96 to 100 atoms): 512 to 635 s each on 32 vCPUs (Intel Xeon).", "basin hopping on the learned potentials PET-MAD-XS and PET-MAD-S (1.6), 2 runs (100 atoms): 2,236 to 2,372 s each on 16 vCPUs (AMD EPYC).", "random changes to structures, with no calculation: 9 s on 4 vCPUs (AMD EPYC).", "relaxations with a learned potential, and not DFT (100 atoms): 19 s on one shared H100.", "r²SCAN+rVV10 relaxations of a coverage's candidates in our DFT code, with other functionals' single points (100 atoms): 742 s on 16 vCPUs (AMD EPYC)."]}